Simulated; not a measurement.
{"material": "amorphous SiO₂/largely crystalline HfO₂ with an oxide layer of 50% V and 50% Zr", "family": "dipole layers between amorphous silica and largely crystalline hafnia", "design": {"dopant": "V", "codopant": "Zr", "share": 50}, "added_cations_1e14_per_cm2": {"V": 3.63, "Zr": 3.63}, "method": "Learned potentials made this structure. NEP89 quenched the two films, and PET-MAD relaxed them, and then, with every mass set to 25 u, melted the middle of the stack at 5000 K, held it at 3200 K for 4.5 ps, cooled it to 1400 K in 9 ps and then to 100 K, and relaxed it. r²SCAN at 500 eV (PAW, Γ point, dipole correction) then relaxed it for up to 12 steps, towards 0.12 eV/Å. Atoms tagged 0 stayed where the potentials put them, and those tagged 2 moved as one body. The undoped stacks' and crystalline oxides' values were calculated beforehand in the DFT code, with the same PAW files. A threshold shift is the vacuum step of a blank, which is the same stack with a layer of HfO₂, less this stack's.", "check_against_measurements": "This method missed its check: for six elements, differences between mean shifts were 0.32 V off, where 0.25 was allowed and predicting no change gives 0.44. That supports a large change's direction, and not its size. The other quantities are unchecked. No measured shift was compared for V. No measured shift was compared for Zr.", "limits": "There is no silicon channel, gate metal or fixed charge, and the layer was put at the interface by hand. The potentials have no explicit long-range electrostatics. PET-MAD's energies favour large dipoles more than r²SCAN's do, so it probably exaggerates differences between layers. The slab's free faces can set its gap. The melt's height is fixed by an assumed volume for each oxide, which the added thickness mostly repeats.", "note": "This is one small glass. Its step scatters from glass to glass by 0.6 to 1.2 V, depending on the layer, so only the mean of many is a prediction. A state's shares are as the DFT code divides it among the atoms, and another division would give other shares.", "zero_of_the_shifts": "The blank only adds HfO₂ to HfO₂, which should shift nothing, yet its vacuum step lies 0.26 ± 0.05 V from that of the stack with no layer, for an unknown cause. So the zero of these shifts is unsure by about that much, and those from the blank were mostly more negative than the measured ones. This layer's mean shift is negative from the blank and positive from the stack with no layer, so the calculation doesn't show which way it moves a threshold.", "threshold_shift_of_all_cells_V": {"mean": -0.211, "standard_error": 0.069, "cells": 127, "mean_from_the_stack_with_no_layer": 0.052}, "r2SCAN": {"vacuum_step_hafnia_less_silica_eV": -1.284, "slab_gap_eV": 2.657, "highest_filled_state_shares": {"O": 0.95, "Si": 0.0, "Hf": 0.04, "V": 0.0, "Zr": 0.0}, "lowest_empty_state_shares": {"O": 0.28, "Si": 0.0, "Hf": 0.02, "V": 0.69, "Zr": 0.01}, "threshold_shift_V": -0.241, "largest_force_left_eV_per_angstrom": 0.115, "dopants": {"V": {"effective_coordination_number": 3.96, "oxygen_bond_angstrom": 1.738, "share_of_its_oxygens_on_Si": 0.12, "share_of_its_oxygens_on_Hf": 0.56}, "Zr": {"effective_coordination_number": 5.23, "oxygen_bond_angstrom": 2.072, "share_of_its_oxygens_on_Si": 0.11, "share_of_its_oxygens_on_Hf": 0.58}}, "Si_O_Si_bridges": 44, "oxygens_on_one_Si": 8, "O_O_bonds": 0}, "structure_from_the_learned_potentials": {"cell_angstrom": [10.5, 10.5, 30.0], "elements": "O Si Si O O O Si O O O O Si O Si Si O Si Si O O O Si Si O O O O O O O O O Si O O O Si Si O O O Si O O O O Si O Si O Si O O O O Si O O Si Si O O Si Si O O Si O Si O O O Hf O O Hf O O Hf O O O Hf Hf Hf O O Hf O O Hf O O Hf O O O Hf O O O O O O Hf Hf O O O O O O O O O O O Hf Hf O O O O O O Hf Hf O O Hf O O Hf Hf Hf O O O O Hf O Hf Hf Hf O O O O O V O O V O O V O O O O O Zr Zr O O O Zr O Zr V", "tags": "11011110011110101111101110110111100101000000001100000110011111001001000012212211222112212211122211111112211121121222122111212212221122222111122111111111111111111111111111", "positions_angstrom": [[1.24, 9.739, 15.309], [1.894, 8.283, 9.561], [0.545, 3.571, 9.0], [3.562, 0.624, 15.487], [0.16, 4.541, 10.218], [8.521, 4.782, 11.901], [7.16, 2.664, 14.23], [4.433, 6.752, 5.414], [5.133, 9.379, 5.91], [10.468, 6.395, 12.072], [4.851, 5.495, 9.632], [9.623, 5.539, 10.991], [4.048, 6.231, 13.675], [8.955, 9.348, 7.05], [6.137, 9.857, 11.478], [5.259, 4.156, 5.47], [0.504, 7.916, 11.962], [9.049, 10.242, 12.39], [6.102, 9.402, 16.498], [5.669, 0.82, 10.807], [5.77, 4.799, 12.325], [8.358, 6.497, 8.304], [3.174, 9.206, 11.998], [7.157, 2.66, 12.592], [8.688, 2.946, 14.702], [4.256, 7.725, 7.851], [8.881, 6.427, 9.841], [2.071, 8.023, 12.434], [6.817, 6.023, 8.227], [9.423, 0.296, 10.926], [9.939, 8.899, 12.683], [7.428, 9.921, 12.493], [6.44, 0.418, 9.395], [9.848, 2.943, 8.026], [9.446, 10.3, 8.264], [4.827, 9.072, 12.067], [4.066, 5.213, 5.848], [2.727, 9.987, 14.676], [5.896, 3.523, 7.88], [5.955, 1.586, 5.954], [10.474, 4.151, 5.737], [6.244, 3.152, 6.334], [1.408, 8.662, 8.087], [2.59, 8.597, 5.846], [10.284, 9.016, 6.125], [8.441, 7.936, 7.624], [7.084, 4.043, 11.735], [0.379, 1.969, 9.702], [6.064, 0.06, 6.568], [7.864, 3.404, 6.147], [1.165, 8.214, 6.554], [2.559, 4.74, 5.4], [1.379, 4.453, 7.903], [7.797, 1.341, 9.212], [2.752, 10.376, 13.063], [1.242, 4.994, 6.352], [0.971, 6.608, 6.383], [2.572, 6.781, 9.498], [9.932, 1.906, 14.654], [9.451, 0.965, 9.438], [6.747, 9.384, 10.001], [6.919, 3.977, 10.128], [9.262, 3.897, 6.812], [3.867, 6.323, 8.64], [2.864, 9.327, 10.379], [5.434, 0.229, 8.068], [4.122, 8.143, 6.253], [0.506, 8.241, 10.376], [6.134, 4.733, 8.941], [9.126, 5.378, 7.454], [7.634, 10.082, 6.411], [3.843, 5.244, 7.447], [5.291, 0.812, 16.411], [5.573, 7.664, 22.783], [5.572, 10.387, 22.59], [10.115, 9.48, 16.398], [9.072, 7.663, 22.782], [7.324, 5.177, 24.545], [9.228, 4.791, 20.506], [7.013, 9.314, 20.515], [9.075, 10.386, 22.59], [0.322, 2.736, 24.595], [9.072, 3.884, 24.172], [0.244, 1.914, 17.941], [2.24, 3.741, 15.398], [3.821, 5.178, 24.545], [9.07, 2.412, 22.782], [0.206, 7.487, 19.209], [3.822, 7.986, 24.597], [7.322, 2.736, 24.6], [9.015, 0.026, 20.309], [9.243, 8.513, 20.061], [7.37, 1.165, 20.97], [9.074, 9.133, 24.173], [0.323, 7.985, 24.596], [0.323, 10.428, 24.547], [7.485, 6.434, 20.851], [1.955, 4.926, 20.528], [6.276, 3.975, 14.708], [1.726, 8.704, 19.671], [5.528, 5.157, 18.577], [3.544, 7.645, 17.452], [3.486, 3.762, 19.994], [0.321, 5.178, 24.545], [2.073, 3.883, 24.171], [3.655, 2.315, 18.554], [3.86, 6.148, 20.905], [7.413, 3.286, 17.668], [7.322, 10.426, 24.547], [1.895, 1.255, 18.978], [4.947, 2.702, 17.007], [9.074, 5.137, 22.587], [3.779, 1.226, 20.96], [2.073, 10.386, 22.59], [5.573, 5.138, 22.589], [5.573, 2.412, 22.784], [4.035, 9.288, 20.434], [5.573, 3.884, 24.172], [7.322, 6.548, 23.071], [10.277, 3.691, 17.159], [10.077, 10.306, 18.245], [5.668, 7.599, 19.325], [2.073, 2.412, 22.782], [2.203, 2.845, 17.16], [3.822, 2.736, 24.598], [3.822, 1.297, 23.073], [5.506, 0.292, 20.239], [7.323, 7.985, 24.599], [2.072, 5.137, 22.588], [2.073, 9.133, 24.172], [0.302, 0.632, 20.99], [4.467, 0.462, 18.377], [0.322, 6.548, 23.07], [5.573, 9.134, 24.173], [0.321, 1.297, 23.072], [2.072, 7.664, 22.78], [3.822, 10.427, 24.548], [7.77, 7.897, 17.992], [5.829, 6.83, 16.019], [2.213, 10.466, 20.496], [0.256, 6.305, 20.997], [7.322, 1.298, 23.073], [3.822, 6.548, 23.071], [5.437, 4.504, 20.396], [6.972, 0.745, 18.506], [3.464, 3.602, 13.672], [1.534, 5.593, 15.675], [8.46, 8.625, 15.538], [9.518, 0.77, 13.563], [7.394, 2.346, 19.028], [3.51, 8.584, 14.795], [0.811, 2.709, 14.464], [4.712, 4.732, 13.761], [6.533, 1.375, 14.941], [10.017, 1.136, 16.121], [7.052, 8.051, 16.42], [0.084, 7.633, 17.167], [9.166, 2.006, 19.272], [5.571, 2.512, 19.679], [7.452, 3.863, 20.354], [0.392, 3.73, 20.308], [3.547, 7.595, 19.4], [9.924, 5.544, 16.781], [8.063, 5.601, 16.298], [1.91, 6.183, 19.016], [9.492, 5.798, 18.78], [3.399, 6.851, 15.702], [4.154, 4.872, 15.774], [6.154, 4.762, 16.704], [7.242, 7.801, 19.747]]}, "structure_after_r2SCAN": {"cell_angstrom": [10.5, 10.5, 30.0], "elements": "O Si Si O O O Si O O O O Si O Si Si O Si Si O O O Si Si O O O O O O O O O Si O O O Si Si O O O Si O O O O Si O Si O Si O O O O Si O O Si Si O O Si Si O O Si O Si O O O Hf O O Hf O O Hf O O O Hf Hf Hf O O Hf O O Hf O O Hf O O O Hf O O O O O O Hf Hf O O O O O O O O O O O Hf Hf O O O O O O Hf Hf O O Hf O O Hf Hf Hf O O O O Hf O Hf Hf Hf O O O O O V O O V O O V O O O O O Zr Zr O O O Zr O Zr V", "tags": "11011110011110101111101110110111100101000000001100000110011111001001000012212211222112212211122211111112211121121222122111212212221122222111122111111111111111111111111111", "positions_angstrom": [[1.416, 9.905, 15.209], [1.927, 8.29, 9.546], [0.545, 3.571, 9.0], [3.768, 0.742, 15.336], [0.192, 4.558, 10.212], [8.582, 4.847, 11.889], [7.306, 2.75, 14.119], [4.433, 6.752, 5.414], [5.133, 9.379, 5.91], [10.542, 6.437, 12.058], [4.851, 5.488, 9.631], [9.687, 5.587, 10.975], [4.202, 6.347, 13.545], [8.955, 9.348, 7.05], [6.204, 9.858, 11.457], [5.259, 4.156, 5.47], [0.567, 7.965, 11.958], [9.107, 10.273, 12.369], [6.269, 9.494, 16.394], [5.714, 0.818, 10.8], [5.859, 4.852, 12.204], [8.358, 6.497, 8.304], [3.255, 9.231, 11.944], [7.256, 2.689, 12.488], [8.831, 3.091, 14.552], [4.256, 7.725, 7.851], [8.928, 6.465, 9.828], [2.136, 8.074, 12.417], [6.817, 6.023, 8.227], [9.452, 0.293, 10.894], [10.007, 8.942, 12.693], [7.49, 9.939, 12.477], [6.464, 0.424, 9.378], [9.848, 2.943, 8.026], [9.446, 10.3, 8.264], [4.902, 9.056, 12.023], [4.066, 5.213, 5.848], [2.892, 10.124, 14.551], [5.896, 3.523, 7.88], [5.955, 1.586, 5.954], [10.474, 4.151, 5.737], [6.244, 3.152, 6.334], [1.408, 8.662, 8.087], [2.59, 8.597, 5.846], [10.284, 9.016, 6.125], [8.441, 7.936, 7.624], [7.177, 4.082, 11.661], [0.388, 1.974, 9.692], [6.064, 0.06, 6.568], [7.864, 3.404, 6.147], [1.165, 8.214, 6.554], [2.559, 4.74, 5.4], [1.379, 4.453, 7.903], [7.812, 1.357, 9.189], [2.854, 10.47, 12.931], [1.242, 4.994, 6.352], [0.971, 6.608, 6.383], [2.57, 6.775, 9.493], [10.067, 2.042, 14.506], [9.464, 0.976, 9.417], [6.802, 9.395, 9.974], [7.012, 3.993, 10.066], [9.262, 3.897, 6.812], [3.867, 6.323, 8.64], [2.936, 9.318, 10.328], [5.434, 0.229, 8.068], [4.122, 8.143, 6.253], [0.551, 8.293, 10.381], [6.134, 4.733, 8.941], [9.126, 5.378, 7.454], [7.634, 10.082, 6.411], [3.843, 5.244, 7.447], [5.48, 0.923, 16.299], [5.768, 7.83, 22.597], [5.767, 10.553, 22.404], [10.26, 9.652, 16.245], [9.268, 7.829, 22.596], [7.52, 5.343, 24.358], [9.432, 4.951, 20.316], [7.205, 9.507, 20.301], [9.27, 10.552, 22.404], [0.517, 2.902, 24.408], [9.268, 4.05, 23.985], [0.434, 2.113, 17.774], [2.335, 3.909, 15.225], [4.017, 5.344, 24.359], [9.266, 2.579, 22.596], [0.402, 7.657, 19.033], [4.017, 8.152, 24.411], [7.517, 2.902, 24.414], [9.21, 0.192, 20.122], [9.428, 8.68, 19.873], [7.572, 1.347, 20.775], [9.269, 9.299, 23.987], [0.518, 8.151, 24.41], [0.519, 10.594, 24.361], [7.684, 6.593, 20.676], [2.163, 5.11, 20.339], [6.392, 4.052, 14.565], [1.917, 8.894, 19.456], [5.684, 5.314, 18.404], [3.758, 7.865, 17.27], [3.678, 3.933, 19.818], [0.517, 5.344, 24.359], [2.268, 4.049, 23.985], [3.832, 2.491, 18.38], [4.045, 6.322, 20.729], [7.598, 3.445, 17.477], [7.518, 10.592, 24.361], [2.074, 1.436, 18.808], [5.135, 2.839, 16.84], [9.27, 5.303, 22.401], [3.96, 1.405, 20.779], [2.269, 10.552, 22.404], [5.768, 5.304, 22.403], [5.768, 2.578, 22.598], [4.225, 9.468, 20.256], [5.768, 4.05, 23.986], [7.517, 6.714, 22.885], [10.49, 3.882, 16.93], [10.237, 10.49, 18.083], [5.85, 7.747, 19.188], [2.268, 2.578, 22.596], [2.386, 2.994, 16.974], [4.018, 2.902, 24.412], [4.018, 1.463, 22.887], [5.692, 0.469, 20.072], [7.518, 8.151, 24.413], [2.267, 5.303, 22.402], [2.268, 9.299, 23.986], [0.49, 0.813, 20.803], [4.63, 0.629, 18.226], [0.517, 6.714, 22.884], [5.769, 9.3, 23.987], [0.516, 1.463, 22.886], [2.268, 7.83, 22.594], [4.018, 10.593, 24.362], [7.934, 7.965, 17.836], [5.969, 6.942, 15.817], [2.397, 10.64, 20.312], [0.45, 6.469, 20.808], [7.517, 1.464, 22.887], [4.017, 6.714, 22.885], [5.631, 4.666, 20.222], [7.141, 0.918, 18.296], [3.566, 3.719, 13.531], [1.688, 5.776, 15.499], [8.615, 8.745, 15.402], [9.604, 0.849, 13.49], [7.573, 2.51, 18.84], [3.664, 8.713, 14.623], [0.943, 2.835, 14.27], [4.826, 4.829, 13.641], [6.754, 1.449, 14.858], [10.181, 1.312, 15.983], [7.208, 8.14, 16.26], [0.244, 7.811, 17.002], [9.344, 2.187, 19.086], [5.765, 2.682, 19.504], [7.65, 4.042, 20.151], [0.602, 3.911, 20.073], [3.74, 7.778, 19.213], [10.066, 5.737, 16.58], [8.185, 5.77, 16.145], [2.119, 6.368, 18.831], [9.702, 5.949, 18.595], [3.556, 6.997, 15.561], [4.273, 4.992, 15.637], [6.291, 4.893, 16.538], [7.429, 7.962, 19.585]]}, "run_times": ["melt and quench of 2 cells with the learned potential PET-MAD, 64 runs (170 atoms): 2,926 to 6,431 s each on 4 vCPUs (AMD EPYC, Intel Xeon).", "r²SCAN relaxation, 128 runs (170 atoms): 110 to 1,240 s each on 16 vCPUs (AMD EPYC, Intel Xeon).", "HSE06 single point, 3 runs (170 atoms): 637 to 2,384 s each on 16 vCPUs (AMD EPYC, Intel Xeon)."]}